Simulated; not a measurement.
{"material": "amorphous Ga₀.₆La₀.₄O₁.₅ on GaN", "family": "amorphous insulators on GaN and silicon carbide", "design": {"channel": "GaN", "host": "Ga", "guest": "La", "share": 0.4, "nitrogen": 0}, "what": "one periodic stack of amorphous Ga₀.₆La₀.₄O₁.₅ and GaN(0001), with two interfaces", "formula": "Ga148La18H18N120O78", "method": "Quenched from the melt with the learned potential PET-MAD, and partly relaxed in r²SCAN with the channel's inner planes held. The barriers use this stack's line-up, HSE06 edges for the channel, and dielectric-dependent PBE0 edges for the vibrating glass. The channel is two mirrored halves, whose backs are capped with hydrogen and face each other across a gap.", "check_against_measurements": {"summary": "Barriers for holes were compared with 18 photoemission values from three groups, mostly of simple oxides on GaN. A change of insulator within one group's values was 0.63 eV off, against 1.03 eV for predicting no change, but among the metal oxides alone it was hardly better than predicting no change. Barriers for electrons failed the same check (1.6 eV off, no better than no change), and oxynitrides, the interface's own dipole and the other properties are unchecked.", "properties": {"barrier for holes": {"bar": "missed, with an error in a change of 0.63 eV, where 0.5 was allowed and predicting no change gives 1.03", "least_change_taken_as_resolved": "0.65 eV"}}, "failed": {"barrier for electrons": "an error in a change of 1.63 eV, against a bar of 0.50 and 1.60 for predicting no change"}}, "known_limit": "Against 12 measured cases on GaN and SiC, ten of this method's conduction edges were within about 0.8 eV, as often high as low. MgO's was about 3 eV too low, and that of an oxide of Al and Ti 1.5 eV too high. So a change in the barrier for electrons between insulators was no better than predicting none.", "caveats": ["By our own rule, a cell is partly crystallised if its cations' strongest Bragg peak is over half a perfect crystal's. Glassy ones have 0.15 to 0.4 of it, and some lie between.", "The hybrid's gaps of these glasses can miss those of real films by about 2 eV either way. Silica's is 9.9 eV against a measured 8.9 (Afanas'ev and Stesmans, 2000), and MgO's barriers on GaN are 2.3 eV for holes and 0.1 for electrons, against a measured 1.2 and 2.8 (Supardan and colleagues, 2019)."], "against_photoemission": "This very pair wasn't compared. In the check's Ga₂O₃ on GaN, the insulator's conduction edge over the channel's valence edge is 0.38 eV below one group's measured value, and the barrier for holes is within 0.1 eV of one group's measured value. This design may miss by another amount.", "quench_ps": 13.8, "partly_crystallised": false, "strongest_bragg_peak_of_the_cations": 0.178, "barriers_ev": {"electrons": 0.94, "holes": 1.101}, "r2scan_gap_at_one_k_point_ev": 2.277, "largest_force_left_ev_angstrom": 0.078, "structure_from_learned_potential": {"lattice_angstrom": [[9.567, 5.524, 0.0], [-9.567, 5.524, 0.0], [0.0, 0.0, 47.822]], "sites_fractional": [["Ga", 0.9964, 0.4947, 0.5851], ["Ga", 0.1682, 0.8271, 0.5892], ["Ga", 0.9971, 0.994, 0.5861], ["Ga", 0.166, 0.3309, 0.5834], ["Ga", 0.3291, 0.6576, 0.5841], ["Ga", 0.3336, 0.1618, 0.5837], ["Ga", 0.4967, 0.4954, 0.5881], ["Ga", 0.6657, 0.8307, 0.5869], ["Ga", 0.4994, 0.9949, 0.5849], ["Ga", 0.662, 0.3263, 0.5864], ["Ga", 0.8321, 0.6649, 0.587], ["Ga", 0.8332, 0.1658, 0.5866], ["N", 0.1629, 0.6616, 0.5726], ["N", 0.3306, 0.9935, 0.5728], ["N", 0.1653, 0.1616, 0.5729], ["N", 0.3344, 0.494, 0.5718], ["N", 0.4983, 0.8273, 0.5732], ["N", 0.4994, 0.3312, 0.5732], ["N", 0.6644, 0.6632, 0.5736], ["N", 0.8319, 0.9979, 0.5736], ["N", 0.6663, 0.1629, 0.5725], ["N", 0.8287, 0.4955, 0.574], ["N", 0.0018, 0.8297, 0.5742], ["N", 0.9982, 0.3292, 0.572], ["Ga", 0.166, 0.6667, 0.5322], ["Ga", 0.3323, 0.9981, 0.5322], ["Ga", 0.1662, 0.1657, 0.5319], ["Ga", 0.3344, 0.4995, 0.5316], ["Ga", 0.5004, 0.8326, 0.5322], ["Ga", 0.5005, 0.3341, 0.5323], ["Ga", 0.6662, 0.6661, 0.5328], ["Ga", 0.833, 0.9998, 0.5325], ["Ga", 0.6669, 0.1665, 0.5321], ["Ga", 0.8325, 0.4997, 0.5326], ["Ga", 0.0008, 0.8326, 0.533], ["Ga", 0.9994, 0.3328, 0.5316], ["N", 0.0, 0.5, 0.519], ["N", 0.1667, 0.8333, 0.519], ["N", 0.0, 0.0, 0.519], ["N", 0.1667, 0.3333, 0.519], ["N", 0.3333, 0.6667, 0.519], ["N", 0.3333, 0.1667, 0.519], ["N", 0.5, 0.5, 0.519], ["N", 0.6667, 0.8333, 0.519], ["N", 0.5, 0.0, 0.519], ["N", 0.6667, 0.3333, 0.519], ["N", 0.8333, 0.6667, 0.519], ["N", 0.8333, 0.1667, 0.519], ["Ga", 0.0, 0.5, 0.4781], ["Ga", 0.1667, 0.8333, 0.4781], ["Ga", 0.0, 0.0, 0.4781], ["Ga", 0.1667, 0.3333, 0.4781], ["Ga", 0.3333, 0.6667, 0.4781], ["Ga", 0.3333, 0.1667, 0.4781], ["Ga", 0.5, 0.5, 0.4781], ["Ga", 0.6667, 0.8333, 0.4781], ["Ga", 0.5, 0.0, 0.4781], ["Ga", 0.6667, 0.3333, 0.4781], ["Ga", 0.8333, 0.6667, 0.4781], ["Ga", 0.8333, 0.1667, 0.4781], ["N", 0.1667, 0.6667, 0.4647], ["N", 0.3333, 1.0, 0.4647], ["N", 0.1667, 0.1667, 0.4647], ["N", 0.3333, 0.5, 0.4647], ["N", 0.5, 0.8333, 0.4647], ["N", 0.5, 0.3333, 0.4647], ["N", 0.6667, 0.6667, 0.4647], ["N", 0.8333, 1.0, 0.4647], ["N", 0.6667, 0.1667, 0.4647], ["N", 0.8333, 0.5, 0.4647], ["N", 0.0, 0.8333, 0.4647], ["N", 1.0, 0.3333, 0.4647], ["Ga", 0.1667, 0.6667, 0.4238], ["Ga", 0.3333, 1.0, 0.4238], ["Ga", 0.1667, 0.1667, 0.4238], ["Ga", 0.3333, 0.5, 0.4238], ["Ga", 0.5, 0.8333, 0.4238], ["Ga", 0.5, 0.3333, 0.4238], ["Ga", 0.6667, 0.6667, 0.4238], ["Ga", 0.8333, 1.0, 0.4238], ["Ga", 0.6667, 0.1667, 0.4238], ["Ga", 0.8333, 0.5, 0.4238], ["Ga", 0.0, 0.8333, 0.4238], ["Ga", 1.0, 0.3333, 0.4238], ["N", 0.0, 0.5, 0.4104], ["N", 0.1667, 0.8333, 0.4104], ["N", 0.0, 0.0, 0.4104], ["N", 0.1667, 0.3333, 0.4104], ["N", 0.3333, 0.6667, 0.4104], ["N", 0.3333, 0.1667, 0.4104], ["N", 0.5, 0.5, 0.4104], ["N", 0.6667, 0.8333, 0.4104], ["N", 0.5, 0.0, 0.4104], ["N", 0.6667, 0.3333, 0.4104], ["N", 0.8333, 0.6667, 0.4104], ["N", 0.8333, 0.1667, 0.4104], ["Ga", 0.0, 0.5, 0.3695], ["Ga", 0.1667, 0.8333, 0.3695], ["Ga", 0.0, 0.0, 0.3695], ["Ga", 0.1667, 0.3333, 0.3695], ["Ga", 0.3333, 0.6667, 0.3695], ["Ga", 0.3333, 0.1667, 0.3695], ["Ga", 0.5, 0.5, 0.3695], ["Ga", 0.6667, 0.8333, 0.3695], ["Ga", 0.5, 0.0, 0.3695], ["Ga", 0.6667, 0.3333, 0.3695], ["Ga", 0.8333, 0.6667, 0.3695], ["Ga", 0.8333, 0.1667, 0.3695], ["N", 0.1667, 0.6667, 0.3561], ["N", 0.3333, 1.0, 0.3561], ["N", 0.1667, 0.1667, 0.3561], ["N", 0.3333, 0.5, 0.3561], ["N", 0.5, 0.8333, 0.3561], ["N", 0.5, 0.3333, 0.3561], ["N", 0.6667, 0.6667, 0.3561], ["N", 0.8333, 1.0, 0.3561], ["N", 0.6667, 0.1667, 0.3561], ["N", 0.8333, 0.5, 0.3561], ["N", 0.0, 0.8333, 0.3561], ["N", 1.0, 0.3333, 0.3561], ["H", 0.3333, 1.0, 0.3348], ["H", 0.1667, 0.1667, 0.3348], ["H", 0.3333, 0.5, 0.3348], ["H", 0.5, 0.8333, 0.3348], ["H", 0.6667, 0.6667, 0.3348], ["H", 0.6667, 0.1667, 0.3348], ["H", 0.8333, 0.5, 0.3348], ["H", 0.0, 0.8333, 0.3348], ["H", 1.0, 0.3333, 0.3348], ["Ga", 0.0007, 0.497, 0.0091], ["Ga", 0.1673, 0.8354, 0.0006], ["Ga", 0.0051, 0.0062, 0.9991], ["Ga", 0.1629, 0.3336, 0.0021], ["Ga", 0.3353, 0.6665, 0.9987], ["Ga", 0.3379, 0.1717, 0.9972], ["Ga", 0.4991, 0.5006, 0.001], ["Ga", 0.6687, 0.8346, 0.0], ["Ga", 0.4993, 0.999, 0.9984], ["Ga", 0.6658, 0.3299, 0.9971], ["Ga", 0.8352, 0.6716, 0.0001], ["Ga", 0.8339, 0.1657, 0.0016], ["N", 0.1689, 0.6662, 0.0136], ["N", 0.3354, 0.0028, 0.0125], ["N", 0.1712, 0.1698, 0.0129], ["N", 0.3321, 0.5013, 0.0142], ["N", 0.4997, 0.8332, 0.0124], ["N", 0.5048, 0.3352, 0.0127], ["N", 0.6673, 0.6667, 0.0136], ["N", 0.8357, 0.0004, 0.0139], ["N", 0.6647, 0.1659, 0.013], ["N", 0.8323, 0.4997, 0.012], ["N", 0.0018, 0.8371, 0.0137], ["N", 0.9969, 0.3301, 0.0164], ["Ga", 0.1698, 0.6691, 0.0552], ["Ga", 0.3346, 0.0016, 0.0536], ["Ga", 0.1677, 0.1663, 0.0539], ["Ga", 0.3335, 0.5007, 0.0545], ["Ga", 0.5003, 0.8338, 0.0537], ["Ga", 0.5002, 0.3329, 0.0536], ["Ga", 0.6664, 0.6669, 0.0543], ["Ga", 0.8339, 0.9995, 0.0543], ["Ga", 0.6658, 0.1665, 0.0538], ["Ga", 0.8301, 0.4995, 0.0547], ["Ga", 0.0004, 0.8345, 0.0542], ["Ga", 0.9996, 0.3308, 0.0565], ["N", 0.0, 0.5, 0.0677], ["N", 0.1667, 0.8333, 0.0677], ["N", 0.0, 0.0, 0.0677], ["N", 0.1667, 0.3333, 0.0677], ["N", 0.3333, 0.6667, 0.0677], ["N", 0.3333, 0.1667, 0.0677], ["N", 0.5, 0.5, 0.0677], ["N", 0.6667, 0.8333, 0.0677], ["N", 0.5, 0.0, 0.0677], ["N", 0.6667, 0.3333, 0.0677], ["N", 0.8333, 0.6667, 0.0677], ["N", 0.8333, 0.1667, 0.0677], ["Ga", 0.0, 0.5, 0.1086], ["Ga", 0.1667, 0.8333, 0.1086], ["Ga", 0.0, 0.0, 0.1086], ["Ga", 0.1667, 0.3333, 0.1086], ["Ga", 0.3333, 0.6667, 0.1086], ["Ga", 0.3333, 0.1667, 0.1086], ["Ga", 0.5, 0.5, 0.1086], ["Ga", 0.6667, 0.8333, 0.1086], ["Ga", 0.5, 0.0, 0.1086], ["Ga", 0.6667, 0.3333, 0.1086], ["Ga", 0.8333, 0.6667, 0.1086], ["Ga", 0.8333, 0.1667, 0.1086], ["N", 0.1667, 0.6667, 0.122], ["N", 0.3333, 1.0, 0.122], ["N", 0.1667, 0.1667, 0.122], ["N", 0.3333, 0.5, 0.122], ["N", 0.5, 0.8333, 0.122], ["N", 0.5, 0.3333, 0.122], ["N", 0.6667, 0.6667, 0.122], ["N", 0.8333, 1.0, 0.122], ["N", 0.6667, 0.1667, 0.122], ["N", 0.8333, 0.5, 0.122], ["N", 0.0, 0.8333, 0.122], ["N", 1.0, 0.3333, 0.122], ["Ga", 0.1667, 0.6667, 0.1629], ["Ga", 0.3333, 1.0, 0.1629], ["Ga", 0.1667, 0.1667, 0.1629], ["Ga", 0.3333, 0.5, 0.1629], ["Ga", 0.5, 0.8333, 0.1629], ["Ga", 0.5, 0.3333, 0.1629], ["Ga", 0.6667, 0.6667, 0.1629], ["Ga", 0.8333, 1.0, 0.1629], ["Ga", 0.6667, 0.1667, 0.1629], ["Ga", 0.8333, 0.5, 0.1629], ["Ga", 0.0, 0.8333, 0.1629], ["Ga", 1.0, 0.3333, 0.1629], ["N", 0.0, 0.5, 0.1763], ["N", 0.1667, 0.8333, 0.1763], ["N", 0.0, 0.0, 0.1763], ["N", 0.1667, 0.3333, 0.1763], ["N", 0.3333, 0.6667, 0.1763], ["N", 0.3333, 0.1667, 0.1763], ["N", 0.5, 0.5, 0.1763], ["N", 0.6667, 0.8333, 0.1763], ["N", 0.5, 0.0, 0.1763], ["N", 0.6667, 0.3333, 0.1763], ["N", 0.8333, 0.6667, 0.1763], ["N", 0.8333, 0.1667, 0.1763], ["Ga", 0.0, 0.5, 0.2172], ["Ga", 0.1667, 0.8333, 0.2172], ["Ga", 0.0, 0.0, 0.2172], ["Ga", 0.1667, 0.3333, 0.2172], ["Ga", 0.3333, 0.6667, 0.2172], ["Ga", 0.3333, 0.1667, 0.2172], ["Ga", 0.5, 0.5, 0.2172], ["Ga", 0.6667, 0.8333, 0.2172], ["Ga", 0.5, 0.0, 0.2172], ["Ga", 0.6667, 0.3333, 0.2172], ["Ga", 0.8333, 0.6667, 0.2172], ["Ga", 0.8333, 0.1667, 0.2172], ["N", 0.1667, 0.6667, 0.2306], ["N", 0.3333, 1.0, 0.2306], ["N", 0.1667, 0.1667, 0.2306], ["N", 0.3333, 0.5, 0.2306], ["N", 0.5, 0.8333, 0.2306], ["N", 0.5, 0.3333, 0.2306], ["N", 0.6667, 0.6667, 0.2306], ["N", 0.8333, 1.0, 0.2306], ["N", 0.6667, 0.1667, 0.2306], ["N", 0.8333, 0.5, 0.2306], ["N", 0.0, 0.8333, 0.2306], ["N", 1.0, 0.3333, 0.2306], ["H", 0.3333, 1.0, 0.252], ["H", 0.1667, 0.1667, 0.252], ["H", 0.3333, 0.5, 0.252], ["H", 0.5, 0.8333, 0.252], ["H", 0.6667, 0.6667, 0.252], ["H", 0.6667, 0.1667, 0.252], ["H", 0.8333, 0.5, 0.252], ["H", 0.0, 0.8333, 0.252], ["H", 1.0, 0.3333, 0.252], ["La", 0.2988, 0.9893, 0.9303], ["La", 0.6406, 0.0882, 0.8692], ["O", 0.9851, 0.4651, 0.6238], ["O", 0.1582, 0.4154, 0.8249], ["Ga", 0.3123, 0.9549, 0.7147], ["La", 0.0414, 0.1651, 0.8335], ["O", 0.0174, 0.9149, 0.6928], ["O", 0.9974, 0.7427, 0.7994], ["O", 0.4352, 0.9389, 0.8979], ["O", 0.27, 0.0894, 0.7214], ["O", 0.7089, 0.7779, 0.733], ["Ga", 0.4284, 0.0748, 0.8055], ["O", 0.7501, 0.0083, 0.7655], ["Ga", 0.8585, 0.4486, 0.8869], ["Ga", 0.7328, 0.6818, 0.8958], ["O", 0.6982, 0.3262, 0.8669], ["O", 0.8275, 0.6759, 0.6256], ["O", 0.3308, 0.2881, 0.8411], ["La", 0.0235, 0.7993, 0.8641], ["O", 0.6652, 0.7955, 0.8075], ["Ga", 0.352, 0.794, 0.872], ["O", 0.7261, 0.1086, 0.9136], ["O", 0.8378, 0.3933, 0.8055], ["O", 0.3796, 0.1808, 0.8966], ["O", 0.6172, 0.9026, 0.6825], ["Ga", 0.5962, 0.7444, 0.7027], ["O", 0.77, 0.7385, 0.8585], ["La", 0.5221, 0.8002, 0.9251], ["Ga", 0.8082, 0.3173, 0.6443], ["Ga", 0.2283, 0.4289, 0.7885], ["Ga", 0.3246, 0.1395, 0.8603], ["O", 0.3076, 0.6218, 0.6217], ["O", 0.2363, 0.8096, 0.6906], ["O", 0.5144, 0.0029, 0.959], ["O", 0.8335, 0.1765, 0.6255], ["O", 0.4364, 0.0778, 0.8431], ["O", 0.1694, 0.8153, 0.9631], ["Ga", 0.4768, 0.1372, 0.6389], ["Ga", 0.013, 0.8082, 0.7225], ["Ga", 0.6143, 0.7395, 0.8449], ["O", 0.958, 0.0994, 0.7194], ["O", 0.6723, 0.3189, 0.9576], ["O", 0.7922, 0.0822, 0.8309], ["Ga", 0.8474, 0.9524, 0.7421], ["La", 0.9954, 0.2088, 0.9252], ["Ga", 0.5978, 0.0567, 0.6909], ["O", 0.459, 0.5701, 0.8423], ["O", 0.6853, 0.8365, 0.9617], ["O", 0.2699, 0.043, 0.7868], ["O", 0.1663, 0.5523, 0.6713], ["La", 0.7683, 0.4063, 0.712], ["O", 0.7644, 0.1932, 0.678], ["O", 0.6424, 0.2883, 0.6253], ["O", 0.2729, 0.3713, 0.9187], ["La", 0.0888, 0.5838, 0.8129], ["La", 0.3686, 0.7946, 0.6542], ["O", 0.6764, 0.8309, 0.626], ["O", 0.5065, 0.5028, 0.6267], ["Ga", 0.7589, 0.4359, 0.8354], ["O", 0.3374, 0.656, 0.9594], ["O", 0.9663, 0.4205, 0.9109], ["O", 0.0973, 0.2516, 0.775], ["O", 0.4047, 0.4464, 0.7862], ["La", 0.1828, 0.6046, 0.722], ["La", 0.5067, 0.3718, 0.9273], ["O", 0.5421, 0.8432, 0.8601], ["Ga", 0.1191, 0.8835, 0.7769], ["La", 0.0072, 0.6258, 0.9382], ["La", 0.3996, 0.4324, 0.683], ["Ga", 0.4666, 0.4345, 0.8219], ["O", 0.7197, 0.4876, 0.7572], ["O", 0.9901, 0.3895, 0.7274], ["O", 0.3562, 0.1822, 0.9592], ["O", 0.9655, 0.8825, 0.7549], ["O", 0.6467, 0.6551, 0.6764], ["O", 0.4942, 0.9857, 0.7249], ["Ga", 0.3052, 0.4785, 0.9499], ["La", 0.8374, 0.0198, 0.6565], ["O", 0.3337, 0.1631, 0.6238], ["La", 0.397, 0.2838, 0.7519], ["O", 0.0016, 0.0127, 0.9604], ["O", 0.1777, 0.8049, 0.627], ["O", 0.2072, 0.5666, 0.7719], ["O", 0.8496, 0.688, 0.9616], ["Ga", 0.1287, 0.1082, 0.7045], ["O", 0.8407, 0.8569, 0.911], ["O", 0.8441, 0.1884, 0.964], ["O", 0.5282, 0.2497, 0.79], ["O", 0.047, 0.2362, 0.8762], ["O", 0.7014, 0.2313, 0.7486], ["O", 0.1351, 0.3585, 0.9653], ["O", 0.9308, 0.5513, 0.853], ["O", 0.1089, 0.7947, 0.9063], ["Ga", 0.1753, 0.1676, 0.6354], ["O", 0.1669, 0.3261, 0.6228], ["O", 0.4084, 0.6304, 0.7049], ["O", 0.6571, 0.5032, 0.8185], ["O", 0.5202, 0.3738, 0.7106], ["O", 0.1368, 0.0241, 0.8517], ["O", 0.3141, 0.654, 0.8971], ["Ga", 0.1478, 0.4736, 0.6377], ["O", 0.2237, 0.3078, 0.7223], ["La", 0.9981, 0.689, 0.6595], ["Ga", 0.7101, 0.3435, 0.778], ["Ga", 0.686, 0.9679, 0.8038], ["La", 0.2732, 0.4547, 0.8748], ["O", 0.8286, 0.4609, 0.6663], ["Ga", 0.8502, 0.8479, 0.9487], ["La", 0.7598, 0.6764, 0.7817], ["O", 0.1727, 0.8285, 0.7436], ["O", 0.5308, 0.9893, 0.7913], ["O", 0.2197, 0.7565, 0.8457], ["O", 0.0092, 0.0175, 0.6249], ["O", 0.8045, 0.5643, 0.9052], ["O", 0.4703, 0.4922, 0.9632], ["Ga", 0.6082, 0.0485, 0.7561], ["Ga", 0.0539, 0.2767, 0.7389], ["O", 0.4875, 0.9905, 0.6232], ["Ga", 0.683, 0.1597, 0.9472], ["Ga", 0.6628, 0.6613, 0.6385], ["O", 0.5509, 0.6011, 0.9058], ["O", 0.1759, 0.206, 0.6716], ["O", 0.4561, 0.0748, 0.6751], ["O", 0.954, 0.6338, 0.7109]]}, "structure_after_r2scan": {"lattice_angstrom": [[9.567, 5.524, 0.0], [-9.567, 5.524, 0.0], [0.0, 0.0, 47.822]], "sites_fractional": [["Ga", 0.9973, 0.4965, 0.5852], ["Ga", 0.1697, 0.8285, 0.5891], ["Ga", 0.9985, 0.9962, 0.5866], ["Ga", 0.1669, 0.3333, 0.5836], ["Ga", 0.3308, 0.6599, 0.5846], ["Ga", 0.3343, 0.1637, 0.5842], ["Ga", 0.4985, 0.4983, 0.5885], ["Ga", 0.6676, 0.8335, 0.5873], ["Ga", 0.5004, 0.9968, 0.5855], ["Ga", 0.6628, 0.3281, 0.5867], ["Ga", 0.8334, 0.6672, 0.5871], ["Ga", 0.8343, 0.1678, 0.5872], ["N", 0.1643, 0.6627, 0.5726], ["N", 0.3322, 0.9961, 0.573], ["N", 0.1665, 0.1639, 0.573], ["N", 0.3359, 0.4963, 0.572], ["N", 0.4997, 0.8296, 0.5735], ["N", 0.5002, 0.3332, 0.5735], ["N", 0.6657, 0.6656, 0.5737], ["N", 0.8337, 0.0004, 0.5738], ["N", 0.6674, 0.1647, 0.5728], ["N", 0.8294, 0.4972, 0.5741], ["N", 0.0032, 0.8319, 0.5741], ["N", 0.9989, 0.3308, 0.5721], ["Ga", 0.1662, 0.6668, 0.5323], ["Ga", 0.3325, 0.9985, 0.5324], ["Ga", 0.1663, 0.166, 0.532], ["Ga", 0.3347, 0.4998, 0.5318], ["Ga", 0.5005, 0.833, 0.5325], ["Ga", 0.5007, 0.3345, 0.5325], ["Ga", 0.6663, 0.6664, 0.533], ["Ga", 0.8332, 0.0002, 0.5328], ["Ga", 0.6671, 0.1666, 0.5324], ["Ga", 0.8325, 0.4998, 0.5327], ["Ga", 0.001, 0.833, 0.5331], ["Ga", 0.9993, 0.3328, 0.5318], ["N", 0.0, 0.5, 0.519], ["N", 0.1667, 0.8333, 0.519], ["N", 0.0, 0.0, 0.519], ["N", 0.1667, 0.3333, 0.519], ["N", 0.3333, 0.6667, 0.519], ["N", 0.3333, 0.1667, 0.519], ["N", 0.5, 0.5, 0.519], ["N", 0.6667, 0.8333, 0.519], ["N", 0.5, 0.0, 0.519], ["N", 0.6667, 0.3333, 0.519], ["N", 0.8333, 0.6667, 0.519], ["N", 0.8333, 0.1667, 0.519], ["Ga", 0.0, 0.5, 0.4781], ["Ga", 0.1667, 0.8333, 0.4781], ["Ga", 0.0, 0.0, 0.4781], ["Ga", 0.1667, 0.3333, 0.4781], ["Ga", 0.3333, 0.6667, 0.4781], ["Ga", 0.3333, 0.1667, 0.4781], ["Ga", 0.5, 0.5, 0.4781], ["Ga", 0.6667, 0.8333, 0.4781], ["Ga", 0.5, 0.0, 0.4781], ["Ga", 0.6667, 0.3333, 0.4781], ["Ga", 0.8333, 0.6667, 0.4781], ["Ga", 0.8333, 0.1667, 0.4781], ["N", 0.1667, 0.6667, 0.4647], ["N", 0.3333, 1.0, 0.4647], ["N", 0.1667, 0.1667, 0.4647], ["N", 0.3333, 0.5, 0.4647], ["N", 0.5, 0.8333, 0.4647], ["N", 0.5, 0.3333, 0.4647], ["N", 0.6667, 0.6667, 0.4647], ["N", 0.8333, 1.0, 0.4647], ["N", 0.6667, 0.1667, 0.4647], ["N", 0.8333, 0.5, 0.4647], ["N", 0.0, 0.8333, 0.4647], ["N", 1.0, 0.3333, 0.4647], ["Ga", 0.1667, 0.6667, 0.4238], ["Ga", 0.3333, 1.0, 0.4238], ["Ga", 0.1667, 0.1667, 0.4238], ["Ga", 0.3333, 0.5, 0.4238], ["Ga", 0.5, 0.8333, 0.4238], ["Ga", 0.5, 0.3333, 0.4238], ["Ga", 0.6667, 0.6667, 0.4238], ["Ga", 0.8333, 1.0, 0.4238], ["Ga", 0.6667, 0.1667, 0.4238], ["Ga", 0.8333, 0.5, 0.4238], ["Ga", 0.0, 0.8333, 0.4238], ["Ga", 1.0, 0.3333, 0.4238], ["N", 0.0, 0.5, 0.4104], ["N", 0.1667, 0.8333, 0.4104], ["N", 0.0, 0.0, 0.4104], ["N", 0.1667, 0.3333, 0.4104], ["N", 0.3333, 0.6667, 0.4104], ["N", 0.3333, 0.1667, 0.4104], ["N", 0.5, 0.5, 0.4104], ["N", 0.6667, 0.8333, 0.4104], ["N", 0.5, 0.0, 0.4104], ["N", 0.6667, 0.3333, 0.4104], ["N", 0.8333, 0.6667, 0.4104], ["N", 0.8333, 0.1667, 0.4104], ["Ga", 0.0, 0.5, 0.3695], ["Ga", 0.1667, 0.8333, 0.3695], ["Ga", 0.0, 0.0, 0.3695], ["Ga", 0.1667, 0.3333, 0.3695], ["Ga", 0.3333, 0.6667, 0.3695], ["Ga", 0.3333, 0.1667, 0.3695], ["Ga", 0.5, 0.5, 0.3695], ["Ga", 0.6667, 0.8333, 0.3695], ["Ga", 0.5, 0.0, 0.3695], ["Ga", 0.6667, 0.3333, 0.3695], ["Ga", 0.8333, 0.6667, 0.3695], ["Ga", 0.8333, 0.1667, 0.3695], ["N", 0.1667, 0.6667, 0.3561], ["N", 0.3333, 1.0, 0.3561], ["N", 0.1667, 0.1667, 0.3561], ["N", 0.3333, 0.5, 0.3561], ["N", 0.5, 0.8333, 0.3561], ["N", 0.5, 0.3333, 0.3561], ["N", 0.6667, 0.6667, 0.3561], ["N", 0.8333, 1.0, 0.3561], ["N", 0.6667, 0.1667, 0.3561], ["N", 0.8333, 0.5, 0.3561], ["N", 0.0, 0.8333, 0.3561], ["N", 1.0, 0.3333, 0.3561], ["H", 0.3333, 1.0, 0.3348], ["H", 0.1667, 0.1667, 0.3348], ["H", 0.3333, 0.5, 0.3348], ["H", 0.5, 0.8333, 0.3348], ["H", 0.6667, 0.6667, 0.3348], ["H", 0.6667, 0.1667, 0.3348], ["H", 0.8333, 0.5, 0.3348], ["H", 0.0, 0.8333, 0.3348], ["H", 1.0, 0.3333, 0.3348], ["Ga", 0.0015, 0.4978, 0.0078], ["Ga", 0.1671, 0.837, 0.0002], ["Ga", 0.0034, 0.0074, 0.9985], ["Ga", 0.1629, 0.3373, 0.0017], ["Ga", 0.3365, 0.6699, 0.9985], ["Ga", 0.3373, 0.1731, 0.9971], ["Ga", 0.4987, 0.5025, 0.0012], ["Ga", 0.6658, 0.8363, 0.0014], ["Ga", 0.4991, 0.0013, 0.9982], ["Ga", 0.6653, 0.3322, 0.9974], ["Ga", 0.8339, 0.6744, 0.0001], ["Ga", 0.833, 0.1668, 0.0015], ["N", 0.1688, 0.6679, 0.0134], ["N", 0.3348, 0.0043, 0.0125], ["N", 0.1701, 0.1721, 0.0124], ["N", 0.3323, 0.5039, 0.0143], ["N", 0.498, 0.8362, 0.0132], ["N", 0.504, 0.3367, 0.0129], ["N", 0.6664, 0.6683, 0.0141], ["N", 0.8355, 0.0022, 0.0141], ["N", 0.6644, 0.1678, 0.0131], ["N", 0.8335, 0.5025, 0.0118], ["N", 0.0018, 0.8391, 0.0135], ["N", 0.9961, 0.331, 0.0164], ["Ga", 0.1696, 0.669, 0.0548], ["Ga", 0.3346, 0.0017, 0.0533], ["Ga", 0.1675, 0.1666, 0.0535], ["Ga", 0.3335, 0.501, 0.0544], ["Ga", 0.4997, 0.8342, 0.0539], ["Ga", 0.5, 0.333, 0.0535], ["Ga", 0.6663, 0.6668, 0.0544], ["Ga", 0.8342, 0.0001, 0.0543], ["Ga", 0.6655, 0.1665, 0.0537], ["Ga", 0.8306, 0.4999, 0.0543], ["Ga", 0.0005, 0.8349, 0.0539], ["Ga", 0.9995, 0.3311, 0.0562], ["N", 0.0, 0.5, 0.0677], ["N", 0.1667, 0.8333, 0.0677], ["N", 0.0, 0.0, 0.0677], ["N", 0.1667, 0.3333, 0.0677], ["N", 0.3333, 0.6667, 0.0677], ["N", 0.3333, 0.1667, 0.0677], ["N", 0.5, 0.5, 0.0677], ["N", 0.6667, 0.8333, 0.0677], ["N", 0.5, 0.0, 0.0677], ["N", 0.6667, 0.3333, 0.0677], ["N", 0.8333, 0.6667, 0.0677], ["N", 0.8333, 0.1667, 0.0677], ["Ga", 0.0, 0.5, 0.1086], ["Ga", 0.1667, 0.8333, 0.1086], ["Ga", 0.0, 0.0, 0.1086], ["Ga", 0.1667, 0.3333, 0.1086], ["Ga", 0.3333, 0.6667, 0.1086], ["Ga", 0.3333, 0.1667, 0.1086], ["Ga", 0.5, 0.5, 0.1086], ["Ga", 0.6667, 0.8333, 0.1086], ["Ga", 0.5, 0.0, 0.1086], ["Ga", 0.6667, 0.3333, 0.1086], ["Ga", 0.8333, 0.6667, 0.1086], ["Ga", 0.8333, 0.1667, 0.1086], ["N", 0.1667, 0.6667, 0.122], ["N", 0.3333, 1.0, 0.122], ["N", 0.1667, 0.1667, 0.122], ["N", 0.3333, 0.5, 0.122], ["N", 0.5, 0.8333, 0.122], ["N", 0.5, 0.3333, 0.122], ["N", 0.6667, 0.6667, 0.122], ["N", 0.8333, 1.0, 0.122], ["N", 0.6667, 0.1667, 0.122], ["N", 0.8333, 0.5, 0.122], ["N", 0.0, 0.8333, 0.122], ["N", 1.0, 0.3333, 0.122], ["Ga", 0.1667, 0.6667, 0.1629], ["Ga", 0.3333, 1.0, 0.1629], ["Ga", 0.1667, 0.1667, 0.1629], ["Ga", 0.3333, 0.5, 0.1629], ["Ga", 0.5, 0.8333, 0.1629], ["Ga", 0.5, 0.3333, 0.1629], ["Ga", 0.6667, 0.6667, 0.1629], ["Ga", 0.8333, 1.0, 0.1629], ["Ga", 0.6667, 0.1667, 0.1629], ["Ga", 0.8333, 0.5, 0.1629], ["Ga", 0.0, 0.8333, 0.1629], ["Ga", 1.0, 0.3333, 0.1629], ["N", 0.0, 0.5, 0.1763], ["N", 0.1667, 0.8333, 0.1763], ["N", 0.0, 0.0, 0.1763], ["N", 0.1667, 0.3333, 0.1763], ["N", 0.3333, 0.6667, 0.1763], ["N", 0.3333, 0.1667, 0.1763], ["N", 0.5, 0.5, 0.1763], ["N", 0.6667, 0.8333, 0.1763], ["N", 0.5, 0.0, 0.1763], ["N", 0.6667, 0.3333, 0.1763], ["N", 0.8333, 0.6667, 0.1763], ["N", 0.8333, 0.1667, 0.1763], ["Ga", 0.0, 0.5, 0.2172], ["Ga", 0.1667, 0.8333, 0.2172], ["Ga", 0.0, 0.0, 0.2172], ["Ga", 0.1667, 0.3333, 0.2172], ["Ga", 0.3333, 0.6667, 0.2172], ["Ga", 0.3333, 0.1667, 0.2172], ["Ga", 0.5, 0.5, 0.2172], ["Ga", 0.6667, 0.8333, 0.2172], ["Ga", 0.5, 0.0, 0.2172], ["Ga", 0.6667, 0.3333, 0.2172], ["Ga", 0.8333, 0.6667, 0.2172], ["Ga", 0.8333, 0.1667, 0.2172], ["N", 0.1667, 0.6667, 0.2306], ["N", 0.3333, 1.0, 0.2306], ["N", 0.1667, 0.1667, 0.2306], ["N", 0.3333, 0.5, 0.2306], ["N", 0.5, 0.8333, 0.2306], ["N", 0.5, 0.3333, 0.2306], ["N", 0.6667, 0.6667, 0.2306], ["N", 0.8333, 1.0, 0.2306], ["N", 0.6667, 0.1667, 0.2306], ["N", 0.8333, 0.5, 0.2306], ["N", 0.0, 0.8333, 0.2306], ["N", 1.0, 0.3333, 0.2306], ["H", 0.3333, 1.0, 0.252], ["H", 0.1667, 0.1667, 0.252], ["H", 0.3333, 0.5, 0.252], ["H", 0.5, 0.8333, 0.252], ["H", 0.6667, 0.6667, 0.252], ["H", 0.6667, 0.1667, 0.252], ["H", 0.8333, 0.5, 0.252], ["H", 0.0, 0.8333, 0.252], ["H", 1.0, 0.3333, 0.252], ["La", 0.299, 0.9938, 0.9295], ["La", 0.6398, 0.0991, 0.8687], ["O", 0.9857, 0.4689, 0.6238], ["O", 0.1722, 0.4372, 0.8244], ["Ga", 0.3169, 0.9696, 0.712], ["La", 0.0462, 0.1886, 0.8337], ["O", 0.0179, 0.9353, 0.692], ["O", 0.0119, 0.7665, 0.7988], ["O", 0.4364, 0.9452, 0.8973], ["O", 0.2748, 0.1031, 0.7202], ["O", 0.7106, 0.7993, 0.7336], ["Ga", 0.4356, 0.0939, 0.8062], ["O", 0.7587, 0.0406, 0.7644], ["Ga", 0.8558, 0.4593, 0.8858], ["Ga", 0.7218, 0.6847, 0.8937], ["O", 0.7012, 0.3374, 0.8645], ["O", 0.8307, 0.6818, 0.6255], ["O", 0.3485, 0.3069, 0.8413], ["La", 0.0289, 0.8135, 0.8605], ["O", 0.6877, 0.8266, 0.8058], ["Ga", 0.3575, 0.8036, 0.8705], ["O", 0.725, 0.1207, 0.9131], ["O", 0.8483, 0.4131, 0.8027], ["O", 0.3825, 0.1897, 0.8967], ["O", 0.6245, 0.9153, 0.6821], ["Ga", 0.6009, 0.7577, 0.7027], ["O", 0.7782, 0.7608, 0.8582], ["La", 0.531, 0.8139, 0.9243], ["Ga", 0.8095, 0.3225, 0.6447], ["Ga", 0.2395, 0.4437, 0.7881], ["Ga", 0.328, 0.1528, 0.8603], ["O", 0.311, 0.6256, 0.6222], ["O", 0.2345, 0.8185, 0.6892], ["O", 0.515, 0.008, 0.959], ["O", 0.8358, 0.1808, 0.6261], ["O", 0.4322, 0.0809, 0.8436], ["O", 0.1685, 0.8184, 0.9628], ["Ga", 0.4773, 0.1407, 0.6392], ["Ga", 0.0161, 0.828, 0.7213], ["Ga", 0.6232, 0.7564, 0.842], ["O", 0.963, 0.1193, 0.7192], ["O", 0.6694, 0.323, 0.9582], ["O", 0.7989, 0.1078, 0.8308], ["Ga", 0.8515, 0.9737, 0.7421], ["La", 0.0005, 0.2361, 0.9242], ["Ga", 0.6028, 0.0666, 0.6913], ["O", 0.4734, 0.5853, 0.8381], ["O", 0.675, 0.8408, 0.9636], ["O", 0.2889, 0.0611, 0.7833], ["O", 0.1641, 0.5589, 0.6712], ["La", 0.7687, 0.4223, 0.7116], ["O", 0.7679, 0.2055, 0.6788], ["O", 0.6429, 0.2917, 0.6256], ["O", 0.2695, 0.3774, 0.9194], ["La", 0.1006, 0.6003, 0.8119], ["La", 0.3723, 0.7976, 0.6551], ["O", 0.6813, 0.8373, 0.6263], ["O", 0.51, 0.5102, 0.6271], ["Ga", 0.7693, 0.4502, 0.8335], ["O", 0.3502, 0.6686, 0.9595], ["O", 0.9549, 0.4309, 0.9121], ["O", 0.0975, 0.2666, 0.7759], ["O", 0.41, 0.452, 0.7845], ["La", 0.1855, 0.6184, 0.7224], ["La", 0.5081, 0.3766, 0.9276], ["O", 0.5459, 0.8554, 0.8578], ["Ga", 0.1301, 0.9039, 0.7751], ["La", 0.9978, 0.6402, 0.9366], ["La", 0.4035, 0.4448, 0.6821], ["Ga", 0.4832, 0.4429, 0.8194], ["O", 0.7076, 0.499, 0.7567], ["O", 0.9912, 0.405, 0.7289], ["O", 0.3545, 0.1822, 0.9593], ["O", 0.9731, 0.9054, 0.7541], ["O", 0.6566, 0.6702, 0.6768], ["O", 0.4923, 0.986, 0.7241], ["Ga", 0.3087, 0.4896, 0.9497], ["La", 0.8443, 0.0266, 0.6576], ["O", 0.3345, 0.1668, 0.6242], ["La", 0.4136, 0.296, 0.7511], ["O", 0.9932, 0.0125, 0.96], ["O", 0.1804, 0.8072, 0.6267], ["O", 0.2196, 0.5821, 0.7709], ["O", 0.8403, 0.6932, 0.9617], ["Ga", 0.134, 0.1278, 0.7049], ["O", 0.7882, 0.8511, 0.9127], ["O", 0.8432, 0.1936, 0.9641], ["O", 0.5366, 0.281, 0.7964], ["O", 0.0589, 0.2621, 0.8763], ["O", 0.6596, 0.2389, 0.7481], ["O", 0.1363, 0.3786, 0.9659], ["O", 0.9381, 0.5616, 0.8524], ["O", 0.0975, 0.8148, 0.9052], ["Ga", 0.1777, 0.1742, 0.6358], ["O", 0.1688, 0.3316, 0.6228], ["O", 0.4116, 0.6479, 0.7021], ["O", 0.679, 0.534, 0.8182], ["O", 0.5259, 0.3861, 0.7085], ["O", 0.1397, 0.0434, 0.851], ["O", 0.3198, 0.6644, 0.8957], ["Ga", 0.1487, 0.4791, 0.6379], ["O", 0.23, 0.3231, 0.7229], ["La", 0.0014, 0.6951, 0.6592], ["Ga", 0.7075, 0.3611, 0.7781], ["Ga", 0.6983, 0.9956, 0.8029], ["La", 0.3021, 0.4716, 0.8744], ["O", 0.8286, 0.4689, 0.6658], ["Ga", 0.836, 0.8522, 0.949], ["La", 0.7716, 0.697, 0.7809], ["O", 0.1744, 0.8425, 0.7417], ["O", 0.5374, 0.0091, 0.7917], ["O", 0.2241, 0.7707, 0.8448], ["O", 0.0129, 0.0227, 0.6252], ["O", 0.7959, 0.5713, 0.904], ["O", 0.4695, 0.4939, 0.9635], ["Ga", 0.6025, 0.0585, 0.7555], ["Ga", 0.0594, 0.2935, 0.7397], ["O", 0.4889, 0.9944, 0.6238], ["Ga", 0.6827, 0.1661, 0.9472], ["Ga", 0.6677, 0.6686, 0.6389], ["O", 0.5369, 0.5868, 0.9023], ["O", 0.1802, 0.2212, 0.6714], ["O", 0.4576, 0.0811, 0.6757], ["O", 0.95, 0.6506, 0.7106]]}, "definitions": "The barrier for holes is the channel's valence edge less the insulator's, and that for electrons is the insulator's conduction edge less the channel's. By our own rule, the glass's valence edge passes over one filled level for every 20 anions, which in oxides usually puts it 0.2 to 0.7 eV under the highest, and with nitrogen can put it further. Its conduction edge passes over up to as many empty levels that are spread over fewer than ten atoms.", "run_times": ["r²SCAN and HSE06 on the channel's crystal (4 atoms): 11 s on 16 vCPUs (Intel Xeon).", "melt, quench and vibrations of the glass with PET-MAD, 6 runs (105 atoms): 949 to 1,960 s each on 4 vCPUs (AMD EPYC, Intel Xeon).", "r²SCAN relaxation of the glass in the DFT code, 6 runs (105 atoms): 133 to 322 s each on 16 vCPUs (AMD EPYC).", "levels of the glass in the DFT code, once with HSE06 and twice with dielectric-dependent PBE0, 6 runs (105 atoms): 443 to 688 s each on 16 vCPUs (AMD EPYC, Intel Xeon).", "melt and quench of the insulator on the channel with PET-MAD, 10 runs (292 atoms): 711 to 6,301 s each on 16 vCPUs (AMD EPYC, Intel Xeon).", "r²SCAN relaxation of the stack in the DFT code, 10 runs (382 atoms): 344 to 1,364 s each on 16 vCPUs (AMD EPYC, Intel Xeon)."]}